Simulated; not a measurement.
{"film": "amorphous InGaZnO₄ of low density (5.24 g/cm³)", "defect": "one added Cl", "series": "Added Cl atoms in amorphous InGaZnO₄ of low density (5.24 g/cm³), from site to site", "method": "Plane-wave PAW DFT in our DFT code, at the one k-point (¼, ¼, ¼) and at the film's own fixed lattice. r²SCAN found the structures, with the middle of a smooth cutoff at 330 eV in the searches and then at 540 eV. HSE06, DD-PBE0 and HISS are single points at those structures, at 510 eV. DD-PBE0 has 1/ε∞ = 0.307 of exact exchange, by the film's calculated ε∞, and HISS is a double range-separated hybrid. An even number of electrons was relaxed without spin, and then tested for a lower magnetic state in r²SCAN, but not in the hybrids. \"HSE06, relaxed\" is no single point, but has each structure converged again in HSE06. At each charge DFT relaxed starting structures about the site. Where a first round of those gave a form of the wanted sort, with an even number of electrons, a learned potential proposed more. The lowest form of that sort was taken, which needn't be the lowest in the cell. Where hops were searched, it then settled, step by step, into any lower minimum that it reaches with its charge kept, either over less than 0.2 eV or, if that minimum is no hop away, by a way no higher than its lowest hop. The film wasn't annealed about it. Only the ion Cl⁻ was searched, between the film's atoms or in the place of an O that it pushes out. The first starts lay within about 3.5 Å of the chosen O, and were followed wherever they relaxed to. A formation energy has the Fermi level at the same method's conduction edge, counts Cl from ½Cl₂ at rest, and has Kumagai and Oba's correction for a charge's images. The edges are from a 2×2×2 mesh through Γ. Electrons that spread over more than a quarter of the atoms are the band's, and give no value. Atoms' charges and spins, lengths and harmonic wavenumbers are r²SCAN's, the last with all but the defect's own atoms held. A free energy adds the ideal gases, those atoms' modes and an O₂'s spin states, less the chosen O's three modes for each O of the film that those atoms include or replace, and no other change in the film's vibrations or edges. To see whether the glass itself had relaxed, each of r²SCAN's forms was undone and relaxed, which can miss a gain. A form one hop away wasn't, and may include one. It's the end of a hop that was recorded, and others may end lower. In, Ga and Zn count as bonded to O, F or N within 2.65, 2.35 and 2.5 Å, and to Cl within 0.35 more. Two anions are bonded within 2.1 Å, or 2.3 with Cl. A metal's count of O leaves out an added O₂. Its bond to O is broken or made if it passes that length by 0.15 Å on both sides. Coordinates are in Å from the middle of the defect's anions, or from the O that has most of a lone hole, as are a form's distances to the chosen site and to other forms. The film's change leaves out any atom that is added or taken out, with its bonds.", "film's_making": "The film is modelled by 8 cubic, periodic and stoichiometric cells of 168 atoms, with no surface and no hydrogen of their own. A learned potential cooled each from a melt, at 10 K/ps from 1,900 to 700 K, in a swollen box that it then released, which left it less dense, with wider voids. r²SCAN relaxed the cells to zero pressure, though a cube keeps a shear stress of about 1 GPa, and aged them: it put a vacancy (neutral, and +2) or a proton at each O, or a hydride beside each metal atom, relaxed, undid that and relaxed again, and kept any form that was over 0.04 eV lower with no O–O or metal–metal bond. A wider search can still find lower ones. A sputtered or ALD film isn't made so, and its structure may differ.", "known_errors": "At 30 sites of ten such defects in three compositions, r²SCAN's search was repeated with up to twice the starts and other random shakes. Of their 55 forms, 51 kept their energy within 0.05 eV. The other four differed by 0.3 to 0.5 eV (20 to 35% of r²SCAN's mean gap), two each way, so a search can miss a lower form. In cells four times as large, relaxed again in r²SCAN at the lower cutoff and with no new search, 55 formation energies moved by 0.13 eV, and 39 levels by 0.12 (root mean squares; both about 9% of that gap). Those of charged added O, of two holes and of two trapped electrons moved by up to 0.5. At the same structures, 16 r²SCAN levels differed in VASP by 0.04 eV, and 47 formation energies by 0.08 (root mean squares; 3 and 6% of that gap).", "lab_check": "No energy or level of this defect in an amorphous film was compared with a measurement, so those and their trends with composition are unchecked. In crystals, the enthalpies of making ZnCl₂, GaCl₃ and InCl₃ from their metals' oxides and Cl₂, with O₂ given off, were compared with measured ones, at 298 K and with r²SCAN's harmonic modes. HSE06's were 0.06 eV off for each Cl (a root mean square; 25% of these small enthalpies), within our bar of 0.2 eV, r²SCAN's 28%, DD-PBE0's 24% and HISS's 9%. HSE06's changes between metals were off by 12% of the measured changes, within our bar of 50%. None has dispersion, which would lower these open crystals, so errors may cancel there. HSE06's gap of amorphous InGaZnO₄ is 21% under measured ones, and DD-PBE0's and HISS's are 8 to 9% over.", "cell": {"atoms": "In24 Ga24 Zn24 O96", "side_Å": 13.34, "film's_density_g/cm³": 5.24}, "site": "cell 8, site 75, an O that was chosen at random, apart from its cell's others", "cell's_gap_eV": {"r²SCAN": 1.46, "HSE06": 2.59, "DD-PBE0": 3.84, "HISS": 3.47, "HSE06, relaxed": 2.65}, "calculated_static_permittivity_in_the_correction": 10.0, "charges": [{"charge": "−1", "starting_structures": "45", "it_is": "a chloride ion", "its_anions": [{"atom": "Cl", "its_metals_(and_how_many_O_each_has)": "Zn at 2.41 Å (3 O), In at 2.63 Å (4 O)", "Bader_charge_e": -0.68}], "from_the_chosen_site_Å": 4.83, "film's_change": {"furthest_move": "O by 0.71 Å", "move_over_0.5_Å": "3 O", "bonds_broken": "2 Zn–O", "bonds_made": "1 Ga–O and 1 Zn–O"}, "atoms_within_3.5_Å_xyz": "Cl 0.00 0.00 0.00; Zn 0.92 2.22 0.07; In -0.40 -0.96 2.42; O -1.22 -2.00 -1.80; Ga -2.41 -1.78 -0.30; O 0.87 2.15 1.99; O -1.72 -2.18 1.36; O 1.47 -2.75 0.02; O 2.04 2.11 -1.45; O -3.32 -0.13 -0.27; Ga 0.15 -3.11 -1.22; O 2.67 -0.88 -1.86; O -1.68 0.58 2.93; Zn 3.25 0.73 -0.87; Ga -0.87 2.19 2.52; O 1.33 -0.37 3.20", "its_own_atoms'_wavenumbers_cm⁻¹": [237, 194, 109], "formation_energy_eV": {"r²SCAN": -1.38, "HSE06": -1.2, "DD-PBE0": -1.77, "HISS": -1.65, "HSE06, relaxed": -1.23}, "of_which_the_images'_correction_in_r²SCAN_eV": 0.12, "to_add_for_a_free_energy_eV": {"against": "1 bar of Cl₂", "100 °C": 0.33}}], "note_on_the_runs": "A run of rough relaxations has up to four, with the time of all and the steps of the longest.", "run_times": ["rough r²SCAN relaxations of a search, in our DFT code, 13 runs (168 to 169 atoms): 96 to 1,616 s each on 4 vCPUs (AMD EPYC, Intel Xeon).", "relaxations with a learned potential, and not DFT (169 atoms): 7 s on one shared H100.", "r²SCAN relaxation and single point, in our DFT code, 2 runs (168 to 169 atoms): 256 to 530 s each on 8 vCPUs (AMD EPYC, Intel Xeon).", "single points in HSE06, DD-PBE0, HISS, with the search for lower states, in our DFT code (169 atoms): 46 s on one H100.", "HSE06 relaxation and single point, in our DFT code (169 atoms): 29 s on one H100.", "r²SCAN force constants by finite differences, in our DFT code, 2 runs (168 to 169 atoms): 313 to 635 s each on 8 vCPUs (AMD EPYC, Intel Xeon).", "the molecule Cl₂ in each method, with its modes, in our DFT code (2 atoms): 120 s on 8 vCPUs (AMD EPYC).", "rough r²SCAN relaxations of a search, in our DFT code (168 atoms): 48 s on 8 vCPUs (AMD EPYC).", "single points in HSE06, DD-PBE0, HISS, with the search for lower states, in our DFT code (168 atoms): 45 s on one H200.", "HSE06 relaxation and single point, in our DFT code (168 atoms): 22 s on one H200.", "single points in r²SCAN, HSE06, DD-PBE0, HISS, with the search for lower states, in our DFT code (168 atoms): 135 s on one H200.", "single points in HSE06, with the search for lower states, in our DFT code (168 atoms): 37 s on one H200."]}